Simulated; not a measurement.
{"formula": "Rb3PrAc2Se6", "space_group": "C2/m", "property": "orbital make-up of the electronic states", "method": {"name": "r²SCAN+rVV10, with Löwdin's projections of the states", "program": "our DFT code", "known_error": "In our tests on 61 crystals, our DFT code and VASP agreed within 0.05 eV on a centre and 1 point on a share nine times in ten, but another choice of orbitals often changes a share by 10 to 60% of itself, and typically moves a centre by 0.1 eV, or by 0.3 for an early metal's d and 0.7 for a metal's p."}, "notes": ["Our DFT code projects the states on free atoms' orbitals, made orthogonal by Löwdin's method, and our own script averages over energy, so counts and shares are approximate.", "A shell's centre is the mean energy of the middle 80% of its filled states, over all its element's atoms, and its marks are the means around their 10% and 90% points. Its count includes its share of the bonds, so a formally empty shell has one too.", "Energies are from the valence-band top, and states are counted down to −12 eV, or −17 for Rb 4p, Pr 5d, Ac 6d and Se 4p. A shell may have gaps between its marks, so its centre is a mean and needn't be a level. Weight in a distant band can pull a mark far out, and the centre too.", "The shares of the highest filled and the lowest empty state are means over any states that are degenerate with them. Those within 0.3 eV can differ, since a flatter band nearby can outweigh that state.", "The rest of the states lies in shells that aren't named, such as most elements' outer s, or in no orbital, as between the atoms. Most metals' empty p shells aren't projected on, so their neighbours' counts and shares take in part of that weight.", "The d shells of Pr and Ac are wide enough to take in part of the neighbours' states, so their weight in the filled states can be too high.", "The f shell of Ac is empty in the free atom, so its count is mixed in from other states, and its weight in the filled states depends much on the projection.", "These states are calculated without spin–orbit coupling, which would split Rb 4p and Se 4p.", "The remaining notes are on the crystal's structure and ground state.", "Pr is calculated as trivalent, with its 4f electrons held in the core, so their moment and levels are left out. Its PAW file is pslibrary's, regenerated with an added f projector that was set by agreement with VASP.", "The gap in r²SCAN+rVV10 is usually too narrow, but the 4f levels that are left out, above all Pr's and Tb's, can really lie inside a wide gap, and make the real one narrower still."], "values": {"filled_shells": {"Rb 4p": {"electrons_per_atom": 6.0, "centre_eV": -10.03, "lower_mark_eV": -10.4, "upper_mark_eV": -9.9}, "Pr 5d": {"electrons_per_atom": 1.7, "centre_eV": null, "lower_mark_eV": null, "upper_mark_eV": -0.8}, "Ac 6d": {"electrons_per_atom": 1.8, "centre_eV": null, "lower_mark_eV": null, "upper_mark_eV": -0.7}, "Ac 5f": {"electrons_per_atom": 0.5, "centre_eV": -1.87, "lower_mark_eV": -10.7, "upper_mark_eV": -0.2}, "Se 4p": {"electrons_per_atom": 4.8, "centre_eV": -1.0, "lower_mark_eV": -1.9, "upper_mark_eV": -0.3}}, "shares_within_0.3_eV_of_the_valence_band_top_percent": {"Se 4p": 91, "Ac 5f": 4, "Ac 6d": 1, "Pr 5d": 1, "the rest": 3}, "shares_within_0.3_eV_of_the_conduction_band_bottom_percent": {"Pr 5d": 39, "Ac 6d": 36, "Se 4p": 8, "Ac 5f": 1, "the rest": 16}, "shares_of_the_highest_filled_state_percent": {"Se 4p": 91, "Ac 5f": 7, "the rest": 2}, "shares_of_the_lowest_empty_state_percent": {"Pr 5d": 40, "Ac 6d": 36, "Se 4p": 6, "the rest": 17}}, "structure": {"cell": {"a": 20.489, "b": 4.509, "c": 9.479, "beta": 107.18}, "sites": [["Rb", "2a", 0, 0, 0], ["Rb", "4i", 0.3329, 0, 0.6658], ["Pr", "2c", 0, 0, 0.5], ["Ac", "4i", 0.3352, 0, 0.1698], ["Se", "4i", 0.1539, 0, 0.5989], ["Se", "4i", 0.1752, 0, 0.0629], ["Se", "4i", 0.4937, 0, 0.2817]], "relaxed_in": "r²SCAN+rVV10", "starting_structure": "a calculated one from the Alexandria database"}, "ground_state": {"method": "r²SCAN+rVV10", "program": "our DFT code", "energy_above_hull_meV_per_atom": 4, "magnetic_order_without_4f_moments": "none"}, "notes_on_the_results": {"notes": ["Part of Pr 5d lies far down, among the s bands, which pull its lower mark down to −9.0 eV, and can pull its centre too, which comes out at −1.90 eV, so neither is given as a value.", "Part of Ac 6d lies far down, among the s bands, which pull its lower mark down to −11.2 eV, and can pull its centre too, which comes out at −2.61 eV, so neither is given as a value.", "The highest energy at which Rb 4p holds most of the states is −9.64 eV, and the next band begins 7.20 eV above that."]}, "run_times": {"this_property": ["Our DFT code, r²SCAN+rVV10 single point with density of states (12 atoms, 108 k-points, 1,014-point k-mesh for the density of states): 54 s on 16 vCPUs (AMD EPYC)."]}}